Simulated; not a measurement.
{"formula": "Ni2MnGa", "space_group": "Fm-3m", "property": "relaxed structure and ground state", "method": {"name": "optB88-vdW", "program": "VASP 6.6.1", "in_general": "The crystal is relaxed with density functional theory in VASP, a plane-wave PAW code, using optB88-vdW, a nonlocal van der Waals functional, with spin. DFT starts from a learned potential's guess (PET-MAD or PET-OMat) where that lies near the starting structure, and from the starting structure too where the guess goes far. A few collinear magnetic orders are tried wherever a moment survives, and the relaxation keeps the starting symmetry unless such an order lowers it. All this is at 0 K, for perfectly ordered crystals, without zero-point energy, spin–orbit coupling or a Hubbard U. VASP gives the energies, forces and stresses, and our own optimiser moves the atoms and the cell, with the stress corrected for the finite cutoff.", "caveats": ["This functional's exchange is a GGA's, which makes a magnetic insulator's gap far too narrow, or closes it. In our test rev-vdW-DF2 gave NiCl₂ 1.0 eV, where HSE06 gave 4.2."]}, "notes": ["This functional's exchange is a GGA's, which makes a magnetic insulator's gap far too narrow, or closes it. In our test rev-vdW-DF2 gave NiCl₂ 1.0 eV, where HSE06 gave 4.2."], "values": {"volume_Å3_per_atom": 12.17, "density_g_per_cm3": 8.26, "formation_energy_eV_per_atom": -0.253, "band_gap_eV": 0.0, "magnetic_order": "ferromagnetic", "net_spin_moment_μB_per_formula_unit": 4.06, "largest_atomic_spin_moment_μB": 3.3}, "structure": {"cell": {"a": 5.796}, "sites": [["Ni", "8c", 0.25, 0.25, 0.25], ["Mn", "4a", 0, 0, 0], ["Ga", "4b", 0.5, 0.5, 0.5]], "relaxed_in": "optB88-vdW", "starting_structure": "a calculated one from the Materials Project", "before_relaxation": {"space_group": "Fm-3m", "cell": {"a": 5.768}, "sites": [["Ni", "8c", 0.25, 0.25, 0.25], ["Mn", "4a", 0, 0, 0], ["Ga", "4b", 0.5, 0.5, 0.5]]}}, "notes_on_the_results": {"notes": ["Relaxed Ni₂MnGa: space group Fm-3m, 4 atoms in the primitive cell, 12.17 Å³ per atom, 8.26 g/cm³", "Neighbours: Ni has 4 Ga at 2.51 Å, 4 Mn at 2.51 Å and 6 Ni at 2.90 Å. Mn has 8 Ni at 2.51 Å and 6 Ga at 2.90 Å. Ga has 8 Ni at 2.51 Å and 6 Mn at 2.90 Å.", "Formation energy: −0.253 eV per atom, from ferromagnetic fcc Ni (space group Fm-3m), antiferromagnetic γ-Mn (space group I4/mmm, not its usual form) and α-Ga (space group Cmce).", "Magnetism: ferromagnetic, with a net moment of 4.06 μB per formula unit (μ₀M = 0.972 T). The moments within atomic spheres, whose radii are about 0.4 of each atom's shortest bond and so grow with it, are Ni 0.36, Mn 3.30, Ga −0.03 μB.", "This is the lowest state found from six collinear starts. On the structure relaxed from parallel spins, rougher runs with fewer k-points give the states these energies in meV per Mn, by the share of Mn–Mn pairs that are opposed: parallel, 0; 1/4 at 4.10 Å and half at 5.79 Å, +42; 2/3 at 4.10 Å and 1/3 at 5.79 Å, +51; half at 4.10 Å and all at 5.79 Å, +58. With each relaxed and with the full k-points, the best other state of short period lies 62 meV per Mn higher. An order that turns over less often, as with two layers up and two down, or unevenly, as with one spin in four, lies closer to parallel spins, at +42 meV per Mn in the rougher runs, but isn't counted as the best other state. At least one more order whose period is longer than the shortest in its direction lies closer too, and isn't counted either. The list leaves out further states, from +76 up.", "Band gap (optB88-vdW): none, so it is a metal. The density of states at the Fermi level, averaged over about 0.1 eV, is 0.64 per eV per atom. Its spin polarisation is 29%, in favour of the minority spin."]}, "run_times": {"this_calculation": ["VASP, optB88-vdW single point, 6 runs (spin-polarised): from 10 s (4 atoms, 5×5×5 k-mesh, light settings) to 96 s (8 atoms, 500 k-points) on 16 vCPUs, summing to 5.4 min.", "VASP, optB88-vdW single point, 2 runs (16 atoms, 128 k-points, spin-polarised, light settings): 2.4 to 4.5 min each on 32 vCPUs (Intel Xeon).", "The learned potential PET-OMat, finite-difference Hessian to precondition DFT's relaxation, 3 runs: from 10 s (4 atoms) to 11 s (8 atoms) on 4 vCPUs (AMD EPYC), summing to 32 s.", "VASP, optB88-vdW relaxation, 3 runs (spin-polarised, 3 steps): from 1.8 min (4 atoms, 432 k-points) to 10 min (8 atoms, 500 k-points) on 16 vCPUs, summing to 16 min.", "VASP, optB88-vdW single point with band energies (4 atoms, 13×13×13 k-mesh, bands at 96 k-points, spin-polarised): 2.8 min on 16 vCPUs (AMD EPYC).", "Together these used 10 vCPU-hours."]}}